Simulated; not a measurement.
{"formula": "Ca3LaGa4", "space_group": "P4/mmm", "property": "Bader charges", "method": {"name": "r²SCAN, with Bader's analysis of the density", "program": "our DFT code", "known_error": "In our tests on over 100 crystals, our DFT code's and VASP's mean charges of an element differed by 0.01 e in the median, and by about 0.3 e at most, in perchlorates, where our DFT code's match a calculation with all the electrons."}, "notes": ["A Bader charge is not an oxidation state: in a salt it's usually smaller, and in an alloy it also counts how the atoms share the space.", "Our own script averages the atoms' charges, and gives any maximum of the density on a bond between two like atoms of a non-metal or metalloid to those atoms.", "Electrons between the atoms, as in an electride, count as an atom's unless the density has a maximum there."], "structure": {"cell": {"a": 5.194, "c": 7.423}, "sites": [["Ca", "1a", 0, 0, 0], ["Ca", "1b", 0, 0, 0.5], ["Ca", "1c", 0.5, 0.5, 0], ["La", "1d", 0.5, 0.5, 0.5], ["Ga", "4i", 0, 0.5, 0.2405]], "relaxed_in": "r²SCAN", "starting_structure": "a calculated one from the Alexandria database"}, "values": {"mean_charges_e": {"Ca": 1.31, "La": 1.22, "Ga": -1.29}, "mean_basin_volumes_Å3": {"Ca": 14.8, "La": 25.1, "Ga": 32.7}}, "ground_state": {"method": "r²SCAN", "program": "our DFT code", "energy_above_hull_meV_per_atom": 79, "magnetic_order": "none"}, "run_times": {"this_property": ["Our DFT code, r²SCAN single point with Bader charges (8 atoms, 490 k-points): 27 s on 4 vCPUs (AMD EPYC)."]}}